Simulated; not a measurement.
{"formula": "La3Ni2O6", "space_group": "I4/mmm", "property": "electric field gradients and quadrupole couplings", "method": {"name": "r²SCAN+U (U = 2.4 eV on Ni)", "program": "our DFT code", "known_error": "In our tests on 74 crystals, none a known magnet or with a U, 83 quadrupole couplings lay typically 10% from the measured ones, but small ones can be far off, and in four salts with nearly degenerate d orbitals Fe's Mössbauer splittings were mostly 1.6 to 3 times too large."}, "notes": ["The gradients are for atoms at rest. Vzz is the tensor's principal value of largest size. A coupling is the size of eQVzz/h, for the isotope's tabulated quadrupole moment Q (Stone, IAEA, INDC(NDS)-0833, 2021). A site's number counts its element's sites in the structure's order.", "The gradient at Ni is less sure than the known error says. In our repeats of gradients over 0.3 × 10²¹ V/m² that passed our other checks, our DFT code's and VASP's sizes differed by over a quarter at 17 of 48 sites of Ni and 12 of 44 of Ir, against 4% of all others.", "The gradients are those of the magnetic state, whose order, uneven filling of the orbitals or slight distortion can give a site a gradient or an asymmetry that the structure's symmetry forbids. Where it makes a site's atoms differ, the largest is given. An NQR line leaves out the hyperfine field of that order, which would split it.", "The remaining notes are on the crystal's structure and ground state.", "In our tests on oxides, the gap in r²SCAN with a U missed measured ones by 0.5 eV on average, and was about as often too wide as too narrow.", "r²SCAN+U can choose the wrong magnetic order, or give one to a crystal that really has none."], "caution": "The crystal's structure or ground state is in some doubt; see the notes after the results.", "structure": {"cell": {"a": 4.036, "c": 18.999}, "sites": [["La", "2a", 0, 0, 0], ["La", "4e", 0, 0, 0.1834], ["Ni", "4e", 0, 0, 0.4274], ["O", "4d", 0, 0.5, 0.25], ["O", "8g", 0, 0.5, 0.0829]], "relaxed_in": "r²SCAN+U (U = 2.4 eV on Ni)", "starting_structure": "a measured one from the Crystallography Open Database"}, "values": {"sites": {"La1": {"Vzz_1e21_V_per_m2": -0.81, "asymmetry": 0.0, "Vzz_axis": "along c", "isotope": "139La", "quadrupole_coupling_size_MHz": 4.02, "highest_NQR_line_MHz": 0.862}, "La2": {"Vzz_1e21_V_per_m2": 1.33, "asymmetry": 0.0, "Vzz_axis": "along c", "isotope": "139La", "quadrupole_coupling_size_MHz": 6.61, "highest_NQR_line_MHz": 1.42}, "Ni": {"Vzz_1e21_V_per_m2": 9.03, "asymmetry": 0.0, "isotope": "61Ni", "quadrupole_coupling_size_MHz": 35.4, "highest_NQR_line_MHz": 17.7}, "O1": {"Vzz_1e21_V_per_m2": 0.66, "asymmetry": 0.0, "isotope": "17O", "quadrupole_coupling_size_MHz": 0.406, "highest_NQR_line_MHz": 0.122}, "O2": {"Vzz_1e21_V_per_m2": 6.12, "asymmetry": 0.47, "isotope": "17O", "quadrupole_coupling_size_MHz": 3.79, "highest_NQR_line_MHz": 1.09}}}, "ground_state": {"method": "r²SCAN+U", "program": "our DFT code", "energy_above_hull_meV_per_atom": 91, "magnetic_order": "antiferromagnetic"}, "notes_on_the_results": {"notes": ["The remaining notes are on the crystal's structure and ground state.", "The lowest calculated mixture of competing phases rests on the fitted energy of Ni, with which that metal's compounds are usually off by 0.1 eV for each of its atoms, and seldom by over 0.3. Alloys and other metal-rich compounds of Ni are left out in r²SCAN+U, and one of them might lower the mixture.", "The electrons with a U may settle in several states, and this is the lowest that a search found in this cell."]}, "run_times": {"this_property": ["Our DFT code, r²SCAN+U single point with electric field gradients (22 atoms, 160 k-points, spin-polarised): 74 s on 16 vCPUs (Intel Xeon)."]}}